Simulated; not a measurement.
{"series": "Ions by the loss of OAc from Ru(OAc)ₙ, in the gas", "what_changes": "the number of OAc ligands, n", "about": "These values are gathered from the members' own records, and the series may have further members that aren't given here. A pair of members is compared in the methods that have both. The methods disagree on it if two put it in opposite orders, each by more than any stated margin, and it's otherwise too close to tell if one is within that margin. Signs are counted likewise. A percentage is null where the mean size is within the margin. Agreement between methods doesn't show that they're right.", "quantities": [{"quantity": "the threshold at 0 K of dissociative attachment, with the electron on what is lost, in eV", "methods_and_checks": ["A threshold is the least energy that an electron has to bring for the parts at rest, with no barrier or resonance calculated, and a negative one means that the step gives out energy. Single points in PySCF, in a triple-zeta basis with diffuse functions (quadruple zeta for CCSD(T)), on ωB97X-D3(BJ) structures, with a shared spin–orbit shift and, unless the value is vertical, zero-point energy. A member may never have been made. Each ion has the lowest form that any start reached. Other isomers weren't searched for, and may lie lower. Thresholds of attachment aren't checked against measurements."], "members": [{"member": "e⁻ + Ru(OAc) → Ru + OAc⁻", "note": "One determinant may give only part of the spin–orbit lowering of the free Ru, so thresholds that produce it may be too high.", "ωB97M-V": 0.69, "PBE0-D3(BJ)": 0.4, "r²SCAN-D4": 0.47, "B2GP-PLYP-D3(BJ)": 0.45, "CCSD(T)": 0.44}, {"member": "e⁻ + Ru(OAc)2 → Ru(OAc) + OAc⁻", "ωB97M-V": 1.33, "PBE0-D3(BJ)": 1.41, "r²SCAN-D4": 1.61, "B2GP-PLYP-D3(BJ)": 1.33}, {"member": "e⁻ + Ru(OAc)3 → Ru(OAc)2 + OAc⁻", "ωB97M-V": 0.14, "PBE0-D3(BJ)": 0.13, "r²SCAN-D4": 0.42, "B2GP-PLYP-D3(BJ)": 0.12}], "agreement": {"margin": 0.05, "all methods": {"on_each_member's_sign": {"agree": 3, "disagree": 0}, "on_each_pair's_order": {"agree": 2, "disagree": 0, "too_close_to_tell": 1}}, "PBE0-D3(BJ) against ωB97M-V": {"on_each_member's_sign": {"agree": 3, "disagree": 0}, "on_each_pair's_order": {"agree": 3, "disagree": 0}, "mean_difference": -0.0733, "mean_absolute_difference_as_percent_of_the_mean_size": 17.6, "mean_absolute_difference_in_changes_between_members_as_percent_of_their_mean_size": 31.1}, "r²SCAN-D4 against ωB97M-V": {"on_each_member's_sign": {"agree": 3, "disagree": 0}, "on_each_pair's_order": {"agree": 2, "disagree": 0, "too_close_to_tell": 1}, "mean_difference": 0.113, "mean_absolute_difference_as_percent_of_the_mean_size": 36.1, "mean_absolute_difference_in_changes_between_members_as_percent_of_their_mean_size": 42.0}, "B2GP-PLYP-D3(BJ) against ωB97M-V": {"on_each_member's_sign": {"agree": 3, "disagree": 0}, "on_each_pair's_order": {"agree": 3, "disagree": 0}, "mean_difference": -0.0867, "mean_absolute_difference_as_percent_of_the_mean_size": 12.0, "mean_absolute_difference_in_changes_between_members_as_percent_of_their_mean_size": 20.2}}}, {"quantity": "the threshold at 0 K of dissociative ionisation, in eV", "methods_and_checks": ["A threshold is the least energy that an electron has to bring for the parts at rest, with no barrier or resonance calculated, and a negative one means that the step gives out energy. Single points in PySCF, in a triple-zeta basis with diffuse functions (quadruple zeta for CCSD(T)), on ωB97X-D3(BJ) structures, with a shared spin–orbit shift and, unless the value is vertical, zero-point energy. A member may never have been made. Each ion has the lowest form that any start reached. Other isomers weren't searched for, and may lie lower. The check that follows covers only the members that are marked as within it. On 16 measured thresholds of dissociative ionisation (of halomethanes, three hydrides and three carbonyls), ωB97M-V is off by a mean of 0.25 eV (2.1%), which passes the limit of 3% that was set beforehand, as do its trends."], "members": [{"member": "e⁻ + Ru(OAc) → Ru⁺ + OAc + 2 e⁻", "note": "One determinant may give only part of the spin–orbit lowering of the free Ru⁺, so thresholds that produce it may be too high.", "ωB97M-V": 10.8, "PBE0-D3(BJ)": 10.73, "r²SCAN-D4": 10.85, "B2GP-PLYP-D3(BJ)": 10.77, "CCSD(T)": 10.91}, {"member": "e⁻ + Ru(OAc)2 → Ru(OAc)⁺ + OAc + 2 e⁻", "ωB97M-V": 11.94, "PBE0-D3(BJ)": 11.75, "r²SCAN-D4": 11.7, "B2GP-PLYP-D3(BJ)": 11.91}, {"member": "e⁻ + Ru(OAc)3 → Ru(OAc)2⁺ + OAc + 2 e⁻", "ωB97M-V": 11.36, "PBE0-D3(BJ)": 10.91, "r²SCAN-D4": 10.89, "B2GP-PLYP-D3(BJ)": 11.13}], "agreement": {"margin": 0.05, "all methods": {"on_each_member's_sign": {"agree": 3, "disagree": 0}, "on_each_pair's_order": {"agree": 2, "disagree": 0, "too_close_to_tell": 1}}, "PBE0-D3(BJ) against ωB97M-V": {"on_each_member's_sign": {"agree": 3, "disagree": 0}, "on_each_pair's_order": {"agree": 3, "disagree": 0}, "mean_difference": -0.237, "mean_absolute_difference_as_percent_of_the_mean_size": 2.1, "mean_absolute_difference_in_changes_between_members_as_percent_of_their_mean_size": 33.3}, "r²SCAN-D4 against ωB97M-V": {"on_each_member's_sign": {"agree": 3, "disagree": 0}, "on_each_pair's_order": {"agree": 2, "disagree": 0, "too_close_to_tell": 1}, "mean_difference": -0.22, "mean_absolute_difference_as_percent_of_the_mean_size": 2.2, "mean_absolute_difference_in_changes_between_members_as_percent_of_their_mean_size": 45.6}, "B2GP-PLYP-D3(BJ) against ωB97M-V": {"on_each_member's_sign": {"agree": 3, "disagree": 0}, "on_each_pair's_order": {"agree": 3, "disagree": 0}, "mean_difference": -0.0967, "mean_absolute_difference_as_percent_of_the_mean_size": 0.9, "mean_absolute_difference_in_changes_between_members_as_percent_of_their_mean_size": 17.5}}}, {"quantity": "the threshold at 0 K of dissociative attachment, with the electron on what remains, in eV", "methods_and_checks": ["A threshold is the least energy that an electron has to bring for the parts at rest, with no barrier or resonance calculated, and a negative one means that the step gives out energy. Single points in PySCF, in a triple-zeta basis with diffuse functions (quadruple zeta for CCSD(T)), on ωB97X-D3(BJ) structures, with a shared spin–orbit shift and, unless the value is vertical, zero-point energy. A member may never have been made. Each ion has the lowest form that any start reached. Other isomers weren't searched for, and may lie lower. Thresholds of attachment aren't checked against measurements."], "members": [{"member": "e⁻ + Ru(OAc) → Ru⁻ + OAc", "note": "One determinant may give only part of the spin–orbit lowering of the free Ru⁻, so thresholds that produce it may be too high.", "ωB97M-V": 2.97, "PBE0-D3(BJ)": 2.64, "r²SCAN-D4": 2.49, "B2GP-PLYP-D3(BJ)": 2.75, "CCSD(T)": 2.66}, {"member": "e⁻ + Ru(OAc)2 → Ru(OAc)⁻ + OAc", "ωB97M-V": 3.7, "PBE0-D3(BJ)": 3.44, "r²SCAN-D4": 3.34, "B2GP-PLYP-D3(BJ)": 3.49}, {"member": "e⁻ + Ru(OAc)3 → Ru(OAc)2⁻ + OAc", "ωB97M-V": 2.22, "PBE0-D3(BJ)": 2.19, "r²SCAN-D4": 2.28, "B2GP-PLYP-D3(BJ)": 2.09}], "agreement": {"margin": 0.05, "all methods": {"on_each_member's_sign": {"agree": 3, "disagree": 0}, "on_each_pair's_order": {"agree": 3, "disagree": 0}}, "PBE0-D3(BJ) against ωB97M-V": {"on_each_member's_sign": {"agree": 3, "disagree": 0}, "on_each_pair's_order": {"agree": 3, "disagree": 0}, "mean_difference": -0.207, "mean_absolute_difference_as_percent_of_the_mean_size": 7.0, "mean_absolute_difference_in_changes_between_members_as_percent_of_their_mean_size": 20.3}, "r²SCAN-D4 against ωB97M-V": {"on_each_member's_sign": {"agree": 3, "disagree": 0}, "on_each_pair's_order": {"agree": 3, "disagree": 0}, "mean_difference": -0.26, "mean_absolute_difference_as_percent_of_the_mean_size": 10.1, "mean_absolute_difference_in_changes_between_members_as_percent_of_their_mean_size": 36.5}, "B2GP-PLYP-D3(BJ) against ωB97M-V": {"on_each_member's_sign": {"agree": 3, "disagree": 0}, "on_each_pair's_order": {"agree": 3, "disagree": 0}, "mean_difference": -0.187, "mean_absolute_difference_as_percent_of_the_mean_size": 6.3, "mean_absolute_difference_in_changes_between_members_as_percent_of_their_mean_size": 6.1}}}]}